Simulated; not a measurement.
{"formula": "AgNO3", "space_group": "R3c", "property": "point defect", "of": {"defect": "Li on Ag's site"}, "method": {"name": "r²SCAN supercell at one k-point, searched from several starting structures in PBEsol, corrected for its size, and set against HSE06's band edges", "program": "VASP 6.6.1, with our DFT code for the band edges and the permittivity, and pydefect 0.10.1 for the correction"}, "notes": ["Charges from +2 to −2 were calculated, in a supercell of 60 atoms whose images lie 9.6 Å apart. There, at one mean-value k-point, away from Γ, VASP relaxed 15 defect structures with PBEsol, and then, with r²SCAN, the best at each charge that the defect held. A relaxation stops, often at its first step in the second functional, once it is predicted to gain under 4 meV more in the first or 8 meV in the second, and that gain is counted. One that runs out of steps may have up to 50 meV left. The size correction (after Kumagai and Oba) uses a static permittivity of 7.4 to 7.5 by axis.", "An electron that might trap itself beside it wasn't sought. Only the nearest neighbours are listed, so longer bonds may be left out. HSE06 often makes so wide a gap too narrow, by a few tenths of an eV or, in the widest, by over 2 eV, so levels may lie further from one edge or both than is given, and one just inside the true gap may be missed. The edges' error also passes into the formation energies of charged states, and of those with a shallow or localised carrier.", "The remaining notes are on the crystal's structure and ground state.", "r²SCAN puts Cu's and Ag's filled d levels too high, so such a compound's gap is typically 0.8 to 1.5 eV too narrow, and can close."], "caution": "Some of these results are doubtful; see the notes after them.", "structure": {"cell": {"a": 5.155, "c": 16.388}, "sites": [["Ag", "6a", 0, 0, 0], ["N", "6a", 0, 0, 0.2246], ["O", "18b", 0.1263, 0.3981, 0.3907]], "relaxed_in": "r²SCAN", "starting_structure": "a calculated one from the Materials Project"}, "values": {"host_band_gap_eV": 3.58, "stable_charges": [0], "transition_levels": [], "formation_energy_with_fermi_level_at_valence_band_top_eV": {"0": 0.19}, "formation_energy_with_fermi_level_in_mid_gap_eV": 0.19, "growth_for_these_energies": {"chemical_potentials_from_elements_at_0_K_eV": {"Li": -3.9, "Ag": -0.24}, "in_equilibrium_with": ["N₂ gas at 1000 K and 1 bar", "solid AgO from the Materials Project", "solid LiNO₃ from the Materials Project"]}}, "ground_state": {"method": "r²SCAN", "program": "our DFT code", "energy_above_hull_meV_per_atom": 0, "magnetic_order": "none"}, "notes_on_the_results": {"notes": ["Aligned by the mean electrostatic potential, HSE06's valence-band top lies 0.92 eV below r²SCAN's, and its conduction-band bottom 0.50 eV above r²SCAN's, whose gap is 2.16 eV with the supercell's settings. Unless it is said below, a deep level stays put while those edges move, so its depth changes by that edge's shift.", "At a charge of 0, it has 6 O at 2.20 to 2.29 Å, where Ag had 6 O at 2.41 to 2.55 Å. At a charge of +1 the defect has the localised hole. 61% of its orbital is on one Ag, with 7% on one O nearby. The Ag's 6 bonds to O, of 2.40 to 2.53 Å, change by between −0.30 and +0.13 Å. The Ag moves 0.26 Å relative to those neighbours.", "By these energies the crystal can't form from N₂ and O₂ at 1000 K and 1 bar (−1.03 eV for N and −1.10 eV for O), so the growth that needs the least of those gases is taken, whether or not it is the best.", "The following capture's numbers are only for information, and aren't settled, since the energy of one of its two charges isn't. At a charge of +1 the defect can capture an electron from the conduction-band bottom, which frees 2.78 eV. The atoms then move, by 6.5 amu^½ Å in mass-weighted distance, and give 0.85 eV to phonons, so the emission peaks at 1.93 eV. Of that relaxation, 0.29 eV is the correction for the cell's size, mostly for the ions' polarisation beyond it. The motion and its forces are only those within the cell. By the forces that set off that motion, the phonons' mean energy is 70 meV, and so the Huang–Rhys factor is 12. That makes the band 0.57 eV wide at half its height in the cold, and 0.61 eV at 300 K. The two states' parabolas cross 1.1 eV up, which is the classical barrier to capture without light. Any error in HSE06's gap passes into these energies.", "A hole traps itself beside it by 0.80 eV, and in the perfect crystal by 0.73 eV, so the defect hardly binds it, and the energy and levels at a charge of +1 aren't counted.", "These numbers aren't settled, and are only for information. With the Fermi level at the valence-band top, the formation energy came out at −0.61 eV at a charge of +1. A localised carrier's energy is from an orbital of the distorted cell without it, and moves with its band edge from r²SCAN to HSE06. Counted from the valence-band top, the runs put the level (+1/0) at 0.80 eV.", "Another form of this crystal is 4 meV per atom lower, so this one may be unstable to a distortion that this supercell can't hold."], "on_the_method": {"known_error": "This sort of defect wasn't checked systematically, but donors' levels deeper than 0.1 eV were 0.4 eV from measured ones on average, and anion vacancies' 0.6 eV; formation energies were 0.5 eV off for Schottky and Frenkel pairs, nearly all in halides, and a like calculation of neutral oxygen vacancies was 0.8 eV off."}}, "run_times": {"this_property": ["Our DFT code, r²SCAN single point (10 atoms, 108 k-points): 4 s on 4 vCPUs (AMD EPYC).", "Our DFT code, HSE06 single point with band energies (10 atoms, 108 k-points, bands at 1 k-point): 16 s on 16 vCPUs (AMD EPYC).", "Our DFT code, r²SCAN single point with band energies (10 atoms, 196 k-points, bands at 4 k-points): 11 s on 4 vCPUs (Intel Xeon).", "Our DFT code, r²SCAN DFPT Γ-point phonons, permittivity and Born charges with their ground state (10 atoms, 128 k-points, further k-points of its own for the field's response): 27 s on 4 vCPUs (AMD EPYC 9R45).", "pydefect, finite-size charge corrections, 18 runs: 2 to 5 s each on 4 vCPUs, summing to 52 s.", "Its runs, timed or not, include those on the perfect crystal, and any on an element, but not those behind its hull of competing phases."]}}